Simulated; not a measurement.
{"formula": "NbIrSe4", "space_group": "Pmn2_1", "property": "spin–orbit splittings at the band edges", "method": {"name": "r²SCAN with spin–orbit coupling", "program": "dft", "known_error": "In our tests on 11 semiconductors with no atom heavier than tellurium, r²SCAN's split-off energies were typically 5% under the measured ones (in Carrier and Wei, arXiv:cond-mat/0403409), while its gaps are usually too narrow, and its spin splittings have had only one test against measurement (Sakano et al., arXiv:1205.3005)."}, "notes": ["The bands, and so the gap, were made self-consistent with spin–orbit coupling, with no atom moved.", "Coordinates of k are in the reciprocal axes of the conventional cell.", "The remaining notes are on the crystal's structure and ground state.", "The ground state's band edges weren't searched for again with spin–orbit coupling, so its gap with that may be too wide. The ground state's two gaps alone don't show whether spin–orbit coupling has inverted the bands."], "caution": "Some of these results are doubtful; see the notes after them.", "structure": {"cell": {"a": 3.604, "b": 11.713, "c": 12.421}, "sites": [["Ir", "2a", 0, 0.0339, 0], ["Ir", "2a", 0, 0.2488, 0.4941], ["Nb", "2a", 0, 0.551, 1.003], ["Nb", "2a", 0, 0.7647, 0.4936], ["Se", "2a", 0, 0.0619, 0.3939], ["Se", "2a", 0, 0.1824, 0.8548], ["Se", "2a", 0, 0.3468, 0.1094], ["Se", "2a", 0, 0.3952, 0.6417], ["Se", "2a", 0, 0.5607, 0.3888], ["Se", "2a", 0, 0.6966, 0.8603], ["Se", "2a", 0, 0.8472, 0.0996], ["Se", "2a", 0, 0.9131, 0.634]], "relaxed_in": "r²SCAN+rVV10", "starting_structure": "a guess, made by putting other elements into another crystal's structure, and relaxing or resizing it with learned potentials"}, "values": {"r²SCAN_gap_without_the_coupling_eV": 0.18, "r²SCAN_gap_with_the_coupling_eV": 0.14, "valence_top_at": "near k = (0.07, 0.49, 0.01)", "conduction_bottom_at": "near k = (0, 0.08, 0)", "valence_spin_splitting_meV": 38, "valence_spin_splitting_coefficient_α_eV_Å": 0.38, "conduction_spin_splitting_meV": 26, "conduction_spin_splitting_coefficient_α_eV_Å": 0.31}, "ground_state": {"method": "r²SCAN+rVV10", "program": "dft", "energy_above_hull_meV_per_atom": 0, "magnetic_order": "none"}, "notes_on_the_results": {"notes": ["r²SCAN's gap with the coupling, 0.14 eV, is well under HSE06's with spin–orbit coupling, 0.44, which can make the spin splittings many times too large.", "Without the coupling, neither edge is a threefold level that lies clear of the other bands, so no split-off energy is given.", "Spins at the valence edge: the band's two branches lie 38 meV apart. The edge lies 0.121 Å⁻¹ from the zone-boundary point k = (0, 0.5, 0), where time reversal makes them meet, and 17 meV higher than the band there. Near that point they part by 2αk, with a linear coefficient α of 0.38 eV Å along [1 0 0] and next to nothing across it. The spins keep mostly to one axis, along [0 1 0]. Their component along it makes up 100% of their squared length, with each direction of k weighted by its splitting squared. Rashba's pattern makes up 55% of the spins' squared length, with the same weights.", "Spins at the conduction edge: the band's two branches lie 26 meV apart. The edge lies 0.045 Å⁻¹ from Γ, where time reversal makes them meet, and 9.4 meV lower than the band there. Near Γ they part by 2αk, with a linear coefficient α of 0.31 eV Å along [0 1 0], 0.14 along [1 0 0], and next to nothing at right angles to both. The spins keep mostly to one axis, along [1 0 0]. Their component along it makes up 98% of their squared length, with each direction of k weighted by its splitting squared. But the spin–orbit field that splits the branches keeps less to one axis than the spins do, since they follow it more fully along some axes than along others. The field's share, which is the largest α² over the sum of α² along α's three principal axes, is 82%, and counts as the overall share. Rashba's pattern makes up 35% of the spins' squared length, with the same weights.", "The remaining notes are on the crystal's structure and ground state.", "In r²SCAN+rVV10, a gap as narrow as this crystal's is often half the real one, or less."]}, "run_times": {"this_property": ["r²SCAN single point (24 atoms, 16 k-points): 25 s on 4 vCPUs (AMD EPYC).", "r²SCAN single point (24 atoms, 90 k-points): 23 s on 16 vCPUs (AMD EPYC).", "r²SCAN single point with band energies, 3 runs (24 atoms, 60 k-points): from 17 s (bands at 7 k-points) to 58 s (bands at 88 k-points) on 16 vCPUs (AMD EPYC), summing to 1.7 min.", "r²SCAN+SOC single point with band energies (24 atoms, 32 k-points, with a search for the band edges over many further k-points): 5.7 min on 16 vCPUs (AMD EPYC).", "Together these used 2.1 vCPU-hours."]}}